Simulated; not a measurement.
{"formula": "Cs2CoP4O12", "space_group": "P2_1/c", "property": "altermagnetism and spin splitting", "method": {"name": "r²SCAN+U (U = 2.3 eV on Co)", "program": "dft", "known_error": "Its classing of a given order agreed with a second analysis for all 137 antiferromagnets in our tests, and r²SCAN overstated the largest splitting by 40% in the one metal that we set against photoemission (Yang et al., arXiv:2405.12575)."}, "notes": ["These values belong to the calculated collinear order, which may well not be the real one, and another order would have others.", "The remaining notes are on the crystal's structure and ground state.", "In our tests on oxides, the gap in r²SCAN with a U missed measured ones by 0.5 eV on average, and was about as often too wide as too narrow.", "r²SCAN+U can choose the wrong magnetic order, or give one to a crystal that really has none."], "caution": "Some of these results are doubtful; see the notes after them.", "structure": {"cell": {"a": 8.48, "b": 12.205, "c": 12.933, "beta": 111.06}, "sites": [["Cs", "4e", 0.0882, 0.1083, 0.3283], ["Cs", "4e", 0.2466, 0.0606, 0.0233], ["Co", "4e", 0.4579, 0.7312, 0.189], ["P", "4e", 0.1254, 0.7324, 0.9731], ["P", "4e", 0.1774, 0.1445, 0.692], ["P", "4e", 0.43, 0.7251, 0.9297], ["P", "4e", 0.4764, 0.0426, 0.6835], ["O", "4e", 0.0319, 0.1487, 0.569], ["O", "4e", 0.0727, 0.6565, 0.4271], ["O", "4e", 0.1016, 0.1129, 0.7741], ["O", "4e", 0.202, 0.7154, 0.0953], ["O", "4e", 0.2469, 0.677, 0.9152], ["O", "4e", 0.2801, 0.0418, 0.6682], ["O", "4e", 0.2828, 0.2458, 0.7084], ["O", "4e", 0.4188, 0.6996, 0.3367], ["O", "4e", 0.4224, 0.6011, 0.7123], ["O", "4e", 0.4748, 0.0711, 0.3319], ["O", "4e", 0.4727, 0.114, 0.5777], ["O", "4e", 0.4879, 0.2302, 0.9559]], "relaxed_in": "r²SCAN+U (U = 2.3 eV on Co)", "starting_structure": "a calculated one from the Materials Project"}, "values": {"is_altermagnet": true, "largest_spin_moment_within_a_sphere_μB": 2.65, "wave_type": "d", "mean_splitting_in_the_top_1_eV_of_filled_states_eV": 0.003, "mean_splitting_in_the_bottom_1_eV_of_empty_states_eV": 0.001, "largest_splitting_in_those_filled_states_eV": 0.02, "is_clearly_below_other_sorts_of_order": false, "best_other_order_less_best_altermagnet_meV_per_magnetic_atom": 0.0}, "ground_state": {"method": "r²SCAN+U", "program": "dft", "energy_above_hull_meV_per_atom": 0, "magnetic_order": "antiferromagnetic"}, "notes_on_the_results": {"notes": ["In the calculated order, spins are opposed in all of the Co–Co pairs at 6.28 Å and in all at 6.48 Å. The real crystal's pattern can be another.", "It is an altermagnet, of d-wave type. No translation or inversion takes one spin's atoms to the other's, but a twofold screw rotation does. So the two spins' bands are split, with a sign that changes across two surfaces through Γ. Of the orders that were searched, the best that isn't an altermagnet lies within 0.5 meV per Co of it, which is too close to rank. That compares the best order of each sort on the structure and k-points of the search's rougher runs, and so leaves out what each gains by relaxing. The two oppose about the same shares of the near pairs of spins, so a list of orders by those shares may show them as one. An order that alternates from cell to cell is no altermagnet. For each of the 7 distinct ways to double the cell, the one that is most like this order was also run, with no atom moved from this order's own relaxed structure. The lowest of those, which alternates across the (100) planes, lies within 0.5 meV per Co of it, which is too close to rank. The energy that is given for the best other order counts the lowest of the doubled cells too.", "The splittings leave out spin–orbit coupling, and are between each band and the same band of the other spin at its k-point. A mean splitting is over a mesh of 251 k-points that is skewed to keep off the planes where symmetry allows no splitting. The largest splitting found in the top 1 eV of the filled states is 0.020 eV, between −0.74 and −0.72 eV from the valence top, at a point near k = (0.02, 0.3, −0.26). Bands are paired in order of energy, which understates a splitting where they cross. Here k is in the reciprocal axes of the conventional cell."]}, "run_times": {"this_property": ["r²SCAN+U single point with band energies (76 atoms, 45 k-points, bands at 125 k-points, spin-polarised): 8.9 min on 16 vCPUs (Intel Xeon).", "r²SCAN+U single point, 8 runs (spin-polarised): from 2.2 min (76 atoms, 32 k-points) to 11 min (152 atoms, 16 k-points) on 16 vCPUs, summing to 37 min.", "Together these used 12 vCPU-hours."]}}